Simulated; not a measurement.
{"material": "amorphous SiO₂/largely crystalline HfO₂ with an oxide layer of 75% Al and 25% Lu", "family": "dipole layers between amorphous silica and largely crystalline hafnia", "design": {"dopant": "Al", "codopant": "Lu", "share": 25}, "added_cations_1e14_per_cm2": {"Al": 5.44, "Lu": 1.81}, "method": "Learned potentials made this structure. NEP89 quenched the two films, and PET-MAD relaxed them, and then, with every mass set to 25 u, melted the middle of the stack at 5000 K, held it at 3200 K for 4.5 ps, cooled it to 1400 K in 9 ps and then to 100 K, and relaxed it. r²SCAN at 500 eV (PAW, Γ point, dipole correction) then relaxed it for up to 12 steps, towards 0.12 eV/Å. Atoms tagged 0 stayed where the potentials put them, and those tagged 2 moved as one body. The undoped stacks' and crystalline oxides' values were calculated beforehand in the DFT code, with the same PAW files. A threshold shift is the vacuum step of a blank, which is the same stack with a layer of HfO₂, less this stack's.", "check_against_measurements": "This method missed its check: for six elements, differences between mean shifts were 0.32 V off, where 0.25 was allowed and predicting no change gives 0.44. That supports a large change's direction, and not its size. The other quantities are unchecked. Measured with Al alone, in other stacks: +40 mV for each 10¹⁴/cm² (Suarez-Segovia et al., IEEE Electron Device Letters), and +0.12 V for 0.56 nm of its oxide (Zheng et al., IEEE Transactions on Electron Devices, 2022). No measured shift was compared for Lu.", "limits": "There is no silicon channel, gate metal or fixed charge, and the layer was put at the interface by hand. The potentials have no explicit long-range electrostatics. PET-MAD's energies favour large dipoles more than r²SCAN's do, so it probably exaggerates differences between layers. The slab's free faces can set its gap. The melt's height is fixed by an assumed volume for each oxide, which the added thickness mostly repeats.", "note": "This is one small glass. Its step scatters from glass to glass by 0.6 to 1.2 V, depending on the layer, so only the mean of many is a prediction. A state's shares are as the DFT code divides it among the atoms, and another division would give other shares.", "zero_of_the_shifts": "The blank only adds HfO₂ to HfO₂, which should shift nothing, yet its vacuum step lies 0.26 ± 0.05 V from that of the stack with no layer, for an unknown cause. So the zero of these shifts is unsure by about that much, and those from the blank were mostly more negative than the measured ones. This layer's mean shift is negative from the blank and positive from the stack with no layer, so the calculation doesn't show which way it moves a threshold.", "threshold_shift_of_all_cells_V": {"mean": -0.041, "standard_error": 0.077, "cells": 127, "mean_from_the_stack_with_no_layer": 0.223}, "r2SCAN": {"vacuum_step_hafnia_less_silica_eV": -1.894, "slab_gap_eV": 3.826, "highest_filled_state_shares": {"O": 0.92, "Si": 0.02, "Hf": 0.0, "Al": 0.01, "Lu": 0.04}, "lowest_empty_state_shares": {"O": 0.38, "Si": 0.0, "Hf": 0.61, "Al": 0.0, "Lu": 0.0}, "threshold_shift_V": 0.867, "largest_force_left_eV_per_angstrom": 0.047, "dopants": {"Al": {"effective_coordination_number": 4.51, "oxygen_bond_angstrom": 1.816, "share_of_its_oxygens_on_Si": 0.19, "share_of_its_oxygens_on_Hf": 0.86}, "Lu": {"effective_coordination_number": 3.98, "oxygen_bond_angstrom": 2.155, "share_of_its_oxygens_on_Si": 0.62, "share_of_its_oxygens_on_Hf": 0.5}}, "Si_O_Si_bridges": 40, "oxygens_on_one_Si": 16, "O_O_bonds": 0}, "structure_from_the_learned_potentials": {"cell_angstrom": [10.5, 10.5, 29.0], "elements": "O Si O Si O O O O O O Si O Si O O O O Si O Si O O O Si O O Si O O O O Si Si Si O O Si O Si O O O O O O O Si Si Si O Si O Si Si O Si O O O O Si O Si Si O O O O O O Si O O Hf O O O O O O O Hf O O Hf O O Hf Hf Hf Hf O O O O O Hf O O O O O Hf O Hf Hf Hf O Hf O Hf Hf O O O Hf O Hf Hf O O O O Hf O O O O O O Hf O O Hf O O Hf O O Hf Hf O O O O O O Al Al Al O Al Al Lu O O Al O O O O Lu O O", "tags": "10001100010110110101101110011001111100011100111000100111100001000000010011211212221112221112221121211221212112211211211221221222211222112112221111111111111111111111", "positions_angstrom": [[0.959, 3.128, 10.527], [8.499, 0.38, 6.667], [6.005, 5.307, 8.26], [9.253, 5.872, 7.202], [2.56, 8.523, 14.54], [1.185, 8.722, 12.387], [2.183, 1.842, 8.448], [8.112, 10.235, 8.11], [0.698, 2.908, 6.528], [6.516, 9.084, 9.78], [9.8, 2.844, 7.375], [8.128, 7.297, 10.894], [0.966, 1.763, 9.601], [5.594, 0.103, 7.641], [3.408, 3.329, 12.593], [0.418, 6.861, 14.524], [1.512, 9.627, 8.117], [6.831, 8.274, 11.18], [10.091, 1.973, 8.711], [9.465, 7.051, 10.04], [4.579, 4.049, 10.284], [7.318, 10.379, 5.655], [6.616, 1.088, 9.858], [4.804, 3.643, 11.86], [6.13, 6.681, 14.374], [7.854, 5.862, 6.37], [1.434, 7.113, 6.353], [10.03, 8.751, 17.883], [2.52, 8.583, 10.123], [1.994, 0.681, 6.088], [9.397, 4.352, 7.741], [0.393, 4.454, 11.327], [1.002, 8.312, 14.008], [2.433, 4.426, 13.294], [1.675, 5.161, 12.084], [7.256, 9.221, 12.489], [5.011, 2.874, 6.452], [5.503, 6.865, 6.152], [4.252, 7.87, 6.16], [10.399, 8.375, 10.18], [5.53, 7.402, 11.47], [9.985, 3.966, 12.564], [9.069, 6.907, 8.466], [4.816, 9.271, 5.444], [10.209, 5.646, 10.469], [9.603, 5.911, 17.739], [7.051, 2.21, 10.884], [2.5, 8.381, 8.508], [2.096, 2.129, 6.844], [8.59, 2.023, 6.645], [1.06, 4.254, 18.511], [5.71, 4.23, 5.871], [5.738, 3.947, 9.136], [6.24, 5.101, 14.162], [8.364, 1.947, 11.738], [1.132, 9.206, 10.832], [1.648, 3.743, 14.548], [1.685, 7.072, 7.972], [0.053, 6.23, 6.234], [9.991, 10.393, 6.361], [1.025, 9.971, 6.586], [7.077, 3.592, 10.01], [6.66, 10.376, 8.823], [6.28, 5.552, 6.658], [3.852, 8.416, 7.627], [5.303, 1.534, 5.57], [3.381, 3.003, 6.418], [5.571, 2.79, 7.997], [1.128, 8.597, 5.758], [1.016, 0.356, 10.499], [5.718, 0.02, 6.018], [2.946, 6.941, 5.667], [1.092, 0.465, 19.6], [6.673, 9.89, 14.268], [6.429, 9.297, 21.736], [5.049, 7.886, 19.104], [1.266, 7.954, 19.491], [6.426, 4.05, 21.737], [7.939, 7.848, 19.146], [8.179, 3.724, 23.548], [8.178, 8.975, 23.549], [4.676, 5.164, 22.031], [5.444, 4.863, 12.735], [1.044, 0.554, 16.523], [9.609, 1.578, 19.379], [9.927, 9.298, 21.733], [1.185, 1.282, 23.496], [8.177, 10.413, 22.023], [9.602, 0.296, 15.588], [3.186, 1.686, 19.534], [8.777, 2.723, 13.502], [9.93, 1.323, 21.542], [4.679, 1.282, 23.495], [2.925, 4.051, 21.738], [7.852, 9.398, 15.925], [4.853, 9.28, 13.497], [4.679, 10.412, 22.024], [4.819, 2.672, 19.728], [1.176, 3.722, 23.556], [4.955, 0.242, 15.393], [9.121, 0.732, 17.602], [6.428, 6.574, 21.546], [2.927, 7.828, 23.128], [8.325, 5.428, 19.94], [2.927, 2.575, 23.123], [3.188, 4.627, 16.037], [9.928, 2.577, 23.124], [2.157, 3.158, 18.837], [8.031, 9.478, 17.979], [1.173, 8.975, 23.55], [1.178, 5.162, 22.03], [9.924, 7.059, 19.329], [3.235, 2.611, 16.13], [2.93, 1.328, 21.536], [10.142, 3.477, 18.733], [3.136, 6.881, 19.229], [4.673, 3.722, 23.552], [6.381, 6.384, 19.46], [1.332, 9.661, 18.048], [9.931, 4.047, 21.737], [8.171, 1.285, 23.493], [2.492, 0.843, 14.111], [1.184, 6.534, 23.5], [1.176, 10.414, 22.022], [4.604, 0.05, 20.002], [2.932, 6.578, 21.543], [2.926, 9.302, 21.741], [9.927, 6.574, 21.546], [8.18, 6.534, 23.501], [3.609, 0.601, 17.85], [6.325, 1.503, 19.328], [6.426, 1.324, 21.537], [4.679, 8.972, 23.549], [6.429, 7.826, 23.128], [10.303, 2.002, 14.722], [7.916, 2.741, 19.27], [9.928, 7.83, 23.125], [4.61, 5.544, 19.979], [3.388, 5.828, 17.562], [6.426, 2.577, 23.121], [8.18, 5.164, 22.028], [4.678, 6.531, 23.505], [3.074, 8.67, 17.984], [1.167, 5.45, 19.63], [8.397, 3.897, 16.596], [7.67, 4.323, 14.072], [8.162, 0.165, 19.864], [8.509, 4.411, 18.401], [1.664, 1.889, 15.176], [6.621, 3.823, 16.737], [5.459, 4.368, 15.476], [3.542, 10.041, 14.386], [4.52, 1.457, 16.563], [10.048, 5.328, 15.728], [3.269, 5.544, 14.181], [7.908, 1.011, 14.396], [4.574, 9.538, 18.52], [6.172, 10.247, 18.081], [5.812, 2.381, 11.969], [10.444, 9.413, 14.566], [1.212, 4.6, 16.906], [4.46, 7.257, 13.176], [6.706, 5.025, 18.035], [5.916, 2.296, 17.278]]}, "structure_after_r2SCAN": {"cell_angstrom": [10.5, 10.5, 29.0], "elements": "O Si O Si O O O O O O Si O Si O O O O Si O Si O O O Si O O Si O O O O Si Si Si O O Si O Si O O O O O O O Si Si Si O Si O Si Si O Si O O O O Si O Si Si O O O O O O Si O O Hf O O O O O O O Hf O O Hf O O Hf Hf Hf Hf O O O O O Hf O O O O O Hf O Hf Hf Hf O Hf O Hf Hf O O O Hf O Hf Hf O O O O Hf O O O O O O Hf O O Hf O O Hf O O Hf Hf O O O O O O Al Al Al O Al Al Lu O O Al O O O O Lu O O", "tags": "10001100010110110101101110011001111100011100111000100111100001000000010011211212221112221112221121211221212112211211211221221222211222112112221111111111111111111111", "positions_angstrom": [[0.963, 3.162, 10.5], [8.499, 0.38, 6.667], [6.005, 5.307, 8.26], [9.253, 5.872, 7.202], [2.625, 8.727, 14.441], [1.244, 8.81, 12.312], [2.183, 1.842, 8.448], [8.112, 10.235, 8.11], [0.698, 2.908, 6.528], [6.528, 9.049, 9.705], [9.8, 2.844, 7.375], [8.162, 7.292, 10.898], [0.968, 1.795, 9.585], [5.594, 0.103, 7.641], [3.513, 3.402, 12.605], [0.527, 7.008, 14.373], [1.512, 9.627, 8.117], [6.866, 8.28, 11.105], [10.091, 1.973, 8.711], [9.487, 7.089, 10.013], [4.588, 4.023, 10.274], [7.318, 10.379, 5.655], [6.625, 1.064, 9.898], [4.895, 3.695, 11.845], [6.098, 6.923, 14.204], [7.854, 5.862, 6.37], [1.434, 7.113, 6.353], [10.07, 9.006, 17.635], [2.531, 8.605, 10.112], [1.994, 0.681, 6.088], [9.397, 4.352, 7.741], [0.449, 4.53, 11.243], [1.076, 8.471, 13.919], [2.504, 4.548, 13.147], [1.792, 5.228, 11.89], [7.295, 9.287, 12.359], [5.011, 2.874, 6.452], [5.503, 6.865, 6.152], [4.252, 7.87, 6.16], [10.393, 8.432, 10.149], [5.549, 7.43, 11.374], [10.046, 4.166, 12.527], [9.069, 6.907, 8.466], [4.816, 9.271, 5.444], [10.268, 5.704, 10.383], [9.652, 6.13, 17.464], [7.124, 2.236, 10.834], [2.5, 8.381, 8.508], [2.096, 2.129, 6.844], [8.59, 2.023, 6.645], [1.107, 4.524, 18.279], [5.71, 4.23, 5.871], [5.738, 3.947, 9.136], [6.282, 5.348, 13.998], [8.498, 2.072, 11.615], [1.136, 9.266, 10.765], [1.66, 3.924, 14.386], [1.685, 7.072, 7.972], [0.053, 6.23, 6.234], [9.991, 10.393, 6.361], [1.025, 9.971, 6.586], [7.105, 3.606, 9.956], [6.66, 10.376, 8.823], [6.28, 5.552, 6.658], [3.852, 8.416, 7.627], [5.303, 1.534, 5.57], [3.381, 3.003, 6.418], [5.571, 2.79, 7.997], [1.128, 8.597, 5.758], [1.026, 0.403, 10.48], [5.718, 0.02, 6.018], [2.946, 6.941, 5.667], [1.142, 0.737, 19.341], [6.69, 10.044, 14.076], [6.472, 9.61, 21.453], [5.123, 8.156, 18.8], [1.316, 8.228, 19.221], [6.469, 4.363, 21.455], [7.993, 8.101, 18.909], [8.222, 4.037, 23.266], [8.222, 9.289, 23.266], [4.72, 5.478, 21.748], [5.523, 4.982, 12.597], [1.069, 0.822, 16.313], [9.663, 1.834, 19.1], [9.97, 9.612, 21.45], [1.228, 1.595, 23.213], [8.22, 10.726, 21.74], [9.617, 0.487, 15.371], [3.232, 1.952, 19.248], [8.771, 2.92, 13.368], [9.974, 1.637, 21.259], [4.722, 1.595, 23.212], [2.968, 4.364, 21.455], [7.885, 9.571, 15.714], [4.849, 9.496, 13.25], [4.722, 10.725, 21.741], [4.864, 2.936, 19.429], [1.219, 4.035, 23.273], [5.001, 0.435, 15.175], [9.149, 0.969, 17.343], [6.471, 6.888, 21.263], [2.97, 8.141, 22.845], [8.378, 5.693, 19.666], [2.97, 2.888, 22.84], [3.238, 4.842, 15.851], [9.971, 2.891, 22.841], [2.231, 3.468, 18.625], [8.062, 9.719, 17.75], [1.216, 9.288, 23.267], [1.221, 5.476, 21.748], [9.974, 7.311, 19.034], [3.287, 2.832, 15.922], [2.973, 1.641, 21.253], [10.204, 3.73, 18.511], [3.201, 7.173, 18.96], [4.717, 4.035, 23.269], [6.436, 6.648, 19.172], [1.38, 9.903, 17.806], [9.974, 4.36, 21.454], [8.214, 1.598, 23.21], [2.508, 1.036, 13.927], [1.227, 6.848, 23.217], [1.22, 10.728, 21.74], [4.65, 0.318, 19.723], [2.975, 6.891, 21.261], [2.969, 9.616, 21.458], [9.97, 6.887, 21.263], [8.223, 6.847, 23.218], [3.656, 0.848, 17.581], [6.376, 1.772, 19.051], [6.469, 1.638, 21.254], [4.722, 9.285, 23.266], [6.472, 8.139, 22.845], [10.309, 2.198, 14.519], [7.972, 3.005, 19.014], [9.971, 8.143, 22.842], [4.666, 5.831, 19.703], [3.423, 6.1, 17.321], [6.469, 2.89, 22.838], [8.223, 5.477, 21.746], [4.721, 6.845, 23.222], [3.131, 8.933, 17.719], [1.191, 5.735, 19.375], [8.469, 4.048, 16.382], [7.74, 4.612, 13.939], [8.205, 0.44, 19.6], [8.57, 4.653, 18.153], [1.688, 2.084, 14.993], [6.695, 4.04, 16.498], [5.498, 4.598, 15.289], [3.577, 10.257, 14.187], [4.581, 1.689, 16.307], [10.095, 5.44, 15.442], [3.297, 5.718, 13.999], [7.922, 1.171, 14.19], [4.629, 9.806, 18.235], [6.222, 10.511, 17.814], [5.947, 2.461, 11.992], [10.506, 9.56, 14.453], [1.268, 4.831, 16.683], [4.391, 7.469, 13.012], [6.78, 5.275, 17.756], [5.982, 2.519, 17.012]]}, "run_times": ["melt and quench of 2 cells with the learned potential PET-MAD, 64 runs (164 atoms): 2,126 to 6,002 s each on 4 vCPUs (AMD EPYC, Intel Xeon).", "r²SCAN relaxation, 128 runs (164 atoms): 113 to 1,000 s each on 16 vCPUs (AMD EPYC, Intel Xeon).", "HSE06 single point, 4 runs (164 atoms): 379 to 558 s each on 16 vCPUs (AMD EPYC)."]}